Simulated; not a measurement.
{"formula": "ZnIn2Te4", "space_group": "I-4", "property": "relaxed structure and ground state", "method": {"name": "rev-vdW-DF2", "program": "VASP 6.6.1", "in_general": "The crystal is relaxed with density functional theory in VASP, a plane-wave PAW code, using rev-vdW-DF2, a nonlocal van der Waals functional, with spin. DFT starts from a learned potential's guess (PET-MAD or PET-OMat) where that lies near the starting structure, and from the starting structure too where the guess goes far. A few collinear magnetic orders are tried wherever a moment survives, and the relaxation keeps the starting symmetry unless such an order lowers it. All this is at 0 K, for perfectly ordered crystals, without zero-point energy, spin–orbit coupling or a Hubbard U. VASP gives the energies, forces and stresses, and our own optimiser moves the atoms and the cell, with the stress corrected for the finite cutoff.", "caveats": ["Spin–orbit coupling, which is left out, may narrow this gap. In our tests on 257 tellurides, pooled over methods from PBE and r²SCAN to hybrids and G₀W₀, it took 0.2 eV off the gap in the median, and up to 0.6."]}, "structure": {"cell": {"a": 6.18, "c": 12.379}, "sites": [["Zn", "2a", 0, 0, 0], ["In", "2b", 0, 0, 0.5], ["In", "2c", 0, 0.5, 0.25], ["Te", "8g", 0.2086, 0.2691, 0.8658]], "relaxed_in": "rev-vdW-DF2", "starting_structure": "a calculated one from the Materials Project", "before_relaxation": {"space_group": "I-4", "cell": {"a": 6.209, "c": 12.495}, "sites": [["Zn", "2a", 0, 0, 0], ["In", "2b", 0, 0, 0.5], ["In", "2c", 0, 0.5, 0.25], ["Te", "8g", 0.2169, 0.2617, 0.8691]]}}, "values": {"volume_Å3_per_atom": 33.77, "density_g_per_cm3": 5.66, "formation_energy_eV_per_atom": -0.334, "band_gap_eV": 0.76, "least_direct_gap_eV": 0.76, "magnetic_order": "none"}, "notes_on_the_results": {"notes": ["Relaxed ZnIn₂Te₄: space group I-4, 7 atoms in the primitive cell, 33.77 Å³ per atom, 5.66 g/cm³", "Neighbours: Zn has 4 Te at 2.68 Å [ZnTe₄ tetrahedron, angles 103 to 113°]. In1 has 4 Te at 2.84 Å [InTe₄ tetrahedron]. In2 has 4 Te at 2.84 Å [InTe₄ tetrahedron, angles 105 to 119°]. Te has 1 Zn at 2.68 Å and 2 In at 2.84 Å.", "Formation energy: −0.334 eV per atom, from hcp Zn (space group P6_3/mmc), tetragonal In (space group I4/mmm) and trigonal Te (space group P3_121).", "Magnetism: no moments survive from a start with parallel spins.", "Band gap (rev-vdW-DF2): 0.76 eV, direct, at Γ. Spin–orbit coupling, which is left out, may narrow this gap. In our tests on 257 tellurides, pooled over methods from PBE and r²SCAN to hybrids and G₀W₀, it took 0.2 eV off the gap in the median, and up to 0.6."]}, "run_times": {"this_calculation": ["VASP, rev-vdW-DF2 single point, 3 runs (7 atoms): from 33 s (16 k-points, spin-polarised, light settings) to 61 s (128 k-points) on 16 vCPUs, summing to 2.3 min.", "The learned potential PET-OMat, finite-difference Hessian to precondition DFT's relaxation (7 atoms): 12 s on 4 vCPUs (AMD EPYC).", "VASP, rev-vdW-DF2 relaxation (7 atoms, 36 k-points, 3 steps): 1.9 min on 16 vCPUs (Intel Xeon).", "VASP, rev-vdW-DF2 single point with band energies (7 atoms, 5×5×5 k-mesh, bands at 123 k-points): 2.3 min on 16 vCPUs (Intel Xeon).", "Together these used 1.7 vCPU-hours."]}}